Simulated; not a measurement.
{"formula": "CsCu(SO4)2", "space_group": "P-1", "property": "band gap", "method": {"name": "HSE06, without phonons or spin–orbit coupling, but for the values that name the coupling", "program": "dft", "known_error": "In our one test on a compound with trivalent Cu, Ag or Au, the mixed-valent AgO, HSE06's gap was a few tenths of an eV narrower than the measured one, though it often overstates other metals' gaps between d levels."}, "notes": ["If this gap lies between the filled and the empty d levels of Cu, HSE06 may overstate it, since in pyrite it sets such levels over 1 eV farther apart than GW does (Zhang and Jiang, 2021, Front. Chem. 9, 747972).", "HSE06's band edges were sought on its k-mesh, at points where the ground state's bands lie at or near their edges, and where its own levels pointed to a narrower gap. So a place that symmetry doesn't fix is usually taken from those bands, and is only rough.", "Coordinates of k are in the reciprocal axes of the conventional cell."], "caution": "The crystal's structure or ground state is in some doubt; see the notes after the results.", "structure": {"cell": {"a": 4.334, "b": 5.15, "c": 9.213, "alpha": 70.51, "beta": 84.83, "gamma": 69.44}, "sites": [["Cs", "1a", 0, 0, 0], ["Cu", "1g", 0, 0.5, 0.5], ["S", "2i", 0.4067, 0.6623, 0.6931], ["O", "2i", 0.1976, 0.7162, 0.5567], ["O", "2i", 0.2465, 0.5384, 0.3239], ["O", "2i", 0.3027, 0.4999, 0.8386], ["O", "2i", 0.5968, 0.0508, 0.3155]], "relaxed_in": "r²SCAN", "starting_structure": "a calculated one from the Alexandria database"}, "values": {"band_gap_eV": 2.2, "gap_type": "indirect", "valence_top_at": "near k = (0.17, 0.37, 0.03)", "conduction_bottom_at": "Γ", "least_direct_gap_eV": 2.24, "least_direct_gap_at": "near k = (0, 0.4, 0.73)", "band_gap_with_spin_orbit_eV": 2.2}, "ground_state": {"method": "r²SCAN", "program": "dft", "energy_above_hull_meV_per_atom": 30, "band_gap_eV": 1.14, "magnetic_order": "none"}, "notes_on_the_results": {"notes": ["Spin–orbit coupling doesn't change the gap in r²SCAN on this structure, and so is taken not to change HSE06's.", "In hindsight, the test on AgO probably shows no error of HSE06's.", "The remaining notes are on the crystal's structure and ground state.", "The crystal's relaxation moved far from the starting structure."]}, "run_times": {"this_property": ["HSE06 single point with band energies (12 atoms, 90 k-points, bands at 7 k-points): 21 s on 16 vCPUs (AMD EPYC).", "r²SCAN+SOC single point with band energies (12 atoms, 72 k-points, with a search for the band edges over many further k-points): 19 s on 16 vCPUs (AMD EPYC).", "Together these used 11 vCPU-minutes.", "Of these, the runs added for a study of the band edges with spin–orbit coupling (methods run: r²SCAN+SOC) used 5.1 vCPU-minutes.", "A calculation may also rest on runs that weren't added for it."]}}